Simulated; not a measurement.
{"formula": "YCo2Ga2B", "space_group": "P4/mmm", "property": "optical response and colour of a metal", "method": {"name": "r²SCAN", "program": "dft", "known_error": "In our tests on 21 metals, its reflectance near 633 nm missed the measured one by 4 percentage points in the median, but by 19 to 28 in copper, TiN and AuAl₂, and in an earlier test by 38 in VN."}, "notes": ["The spectrum is that of independent particles, without local fields or spin–orbit coupling. The free electrons' damping isn't calculated, but taken as 0.1 eV. The transitions between bands are smeared by 0.1 eV, and their lifetimes, which would smooth peaks and dips, are left out.", "A reflectance is a flat surface's at normal incidence, and the colour is that of its mirror reflection in daylight. They and ε are means over polarisations. The film is free-standing and has that mean ε, and the sunlight is AM1.5G. The sphere is far smaller than the wavelength, and a value for a range is a mean over photon energy. The dip is the lowest clear local minimum from 390 to 750 nm, and its place is only rough.", "These are the figures of the magnetic order that is given, and can change much with that order. The plasma energy and colour can be far off if the moments are false.", "The lowest plasmon is taken as the first energy at which ε₁ rises through zero with an ε₂ under 2, or under 5 if that zero is sharp. The strongest peak of energy loss can lie far higher. Over 8 eV ε₁ often grazes zero, so the plasmon can be many eV wide, and another zero could have counted. Its energy hasn't been tested against measurement.", "The remaining notes are on the crystal's structure and ground state.", "r²SCAN puts the magnetic metals Cr, Fe and Co too low in energy beside many of their compounds, so one that has been made can seem unstable, most of all where that element is among its competing phases.", "r²SCAN can give a metal moments that are too large, or that the real one lacks, and can choose the wrong order."], "values": {"unscreened_plasma_energy_of_free_electrons_eV": 3.73, "least_unscreened_plasma_energy_over_polarisations_eV": 3.02, "polarisation_of_plasmon_and_onset": "across c", "lowest_plasmon_eV": 15.63, "interband_onset_eV": null, "reflectance_percent": {"450 nm": 40, "550 nm": 38, "633 nm": 43, "650 nm": 43}, "permittivity_at_633_nm": {"ε1": 3.6, "ε2": 12}, "dip_in_reflectance": {"wavelength_nm": 520, "reflectance_percent": 38}, "interband_ε2": {"0.5 eV": 48, "0.75 eV": 39, "1 eV": 22, "1.25 eV": 18, "1.5 eV": 15, "2 eV": 12, "3 eV": 13, "5 eV": 11}, "colour_CIELAB": {"L*": 69, "a*": 5, "b*": -1, "C*": 5}, "sunlight_absorbed_by_an_opaque_piece_percent": 50, "daylight_through_a_10_nm_film_percent": 37, "width_of_hyperbolic_range_eV": 0.0, "absorption_of_a_small_sphere_in_water_um2_per_um3": {"400 to 700 nm": 15, "700 to 1350 nm": 7.9}, "mean_interband_ε2_from_800_to_2500_nm": 27}, "structure": {"cell": {"a": 3.947, "c": 5.377}, "sites": [["Y", "1a", 0, 0, 0], ["Co", "2e", 0, 0.5, 0.5], ["Ga", "2h", 0.5, 0.5, 0.2351], ["B", "1b", 0, 0, 0.5]], "relaxed_in": "r²SCAN", "starting_structure": "a calculated one from the Alexandria database"}, "ground_state": {"method": "r²SCAN", "program": "dft", "energy_above_hull_meV_per_atom": 19, "magnetic_order": "ferromagnetic"}, "notes_on_the_results": {"notes": ["The free electrons' plasma energy is 3.73 eV (4.0 across c and 3.0 along c). The plasmon is given for light polarised across c, where the crystal conducts best. That polarisation's ε₁ first rises through zero at 1.85 eV, but with an ε₂ of 13 that is too damped to count as a plasmon. The lowest zero that is sharp, or has little loss, is the plasmon at 15.63 eV.", "Up to 8 eV, the mean ε₂ of the transitions between bands has local peaks of 50 at 0.6 eV, 13 at 3.6 eV and 13 at 5.2 eV. For light polarised across c, the ε₂ of the transitions between bands is already over 1 at 0.3 eV, the lowest energy that is looked at, so no onset is given. A clear window, in which it stays under 1 just above the plasmon, is looked for only where the plasmon lies under 5 eV.", "At 633 nm, depending on the polarisation, it reflects 45% across c and 40% along c, a contrast of 5 points.", "The absorption of a small sphere of it in water has no strong, clear peak between 0.5 and 5 eV, but rises to 38 μm² per μm³ by 5 eV. The sphere's plasmon needs ε₁ near −3.5 and a small ε₂.", "From 1.34 eV to 1.85 eV, ε₁ is negative for one polarisation and positive for another, and that is the widest of several such stretches. But to count as hyperbolic it has to be larger in size than ε₂ in both, and no such range is 0.05 eV wide. Within that stretch it comes nearest at 1.56 eV, where ε is −3.0 + 17i across c and 7.1 + 11i along c."]}, "run_times": {"this_property": ["r²SCAN single point with independent-particle optics (6 atoms, 1,176 k-points, 294-point k-mesh for the optics, 81 bands, k·p interpolation between the k-points, spin-polarised): 74 s on 4 vCPUs (AMD EPYC)."]}}